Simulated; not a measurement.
{"formula": "Rb3Ce3PaTe8", "space_group": "R-3m", "property": "relaxed structure and formation energy", "method": {"name": "r²SCAN+rVV10", "program": "dft", "known_error": "On compounds of Pa to Cm in our tests, with or without rVV10, it missed over 50 measured formation enthalpies by 0.07 to 0.08 eV per atom and 147 volumes by 2.2% on average. Its competing phases and elements may have used any of our builds. Put on one zero, their energies agreed within 0.13 meV per atom in nine of ten, but about one magnetic run in fifty ended in another state."}, "notes": ["A learned potential took the relaxation's first steps, and DFT finished it. No distortion of lower symmetry was looked for, except any that an order of spins or orbitals brings, so the crystal may be unstable against one.", "The hull is built from a list of measured and predicted phases of these elements, in the same method. Most of those were relaxed by a learned potential and then loosely by DFT, which in a few left the potential's cell as it was.", "In our tests the cohesive energies of Th to Cm missed by up to 1 eV per atom.", "A label such as Te1 counts that element's sites, in the structure's order.", "The formation energy is relative to bcc Rb, fcc Ce, tetragonal Pa and trigonal Te.", "Our list of phases has no other structure of this formula, so none was compared.", "Few compounds of Pa have been made, so a missing competing phase is likelier than usual.", "r²SCAN leaves the 4f electron of trivalent Ce at the Fermi level, which can make an insulator a metal. A partly filled 4f shell has several states in r²SCAN, and a calculation can end in one that is up to 0.1 eV per atom above the lowest.", "A partly filled 5f shell has several states in r²SCAN, and a calculation can end in one that is up to 0.1 eV per atom above the lowest, with another gap and another ranking of the magnetic orders.", "The moments on protactinium are the spins alone, without the orbital moment, which opposes the spin and is usually as large or larger. The real moments on protactinium, and their order, may be quite different, or they may vanish.", "Protactinium has no stable isotope, so this crystal is radioactive.", "Beside the open 4f shell of trivalent Ce, Eu or Yb, the gap in r²SCAN+rVV10 usually opens at the 4f levels, and was 4 to 8 times too narrow in our tests on five oxides.", "r²SCAN+rVV10 can choose the wrong magnetic order, or give one to a crystal that really has none.", "The moment on Ce is the spin alone, without the orbital moment, which opposes the spin and is usually larger."], "caution": "Some of these results are doubtful; see the notes after them.", "values": {"formation_energy_eV_per_atom": -1.524, "energy_above_hull_meV_per_atom": 17, "cohesive_energy_eV_per_atom": 4.35, "band_gap_eV": 0.79, "gap_is_direct": false, "least_direct_gap_eV": 0.8, "density_g_per_cm3": 5.11, "volume_Å3_per_atom": 41.82, "magnetic_order": "ferromagnetic", "kind_of_order_is_decided_in_this_method": false, "net_moment_μB_per_formula_unit": 4.0, "dimensions_of_bonding": 3, "is_polar": false, "nearest_neighbours_Å": {"Pa–Te": 3.12, "Ce–Te": 3.2, "Rb–Te": 3.64}, "neighbours": {"Rb": "6 Te (2 at 3.64 and 4 at 3.65 Å) [RbTe₆ octahedron, angles 76 to 104°]", "Ce": "6 Te at 3.20 Å [CeTe₆ octahedron, angles 85 to 95°]", "Pa": "6 Te at 3.12 Å [PaTe₆ octahedron]", "Te1": "3 Ce at 3.20 Å and 3 Rb at 3.64 Å", "Te2": "1 Pa at 3.12 Å, 2 Ce at 3.20 Å and 2 Rb at 3.65 Å"}, "lowest_mixture_of_other_formulas": [{"formula": "RbCeTe2", "space_group": "R-3m", "share_of_atoms": 0.8, "formation_energy_eV_per_atom": -1.664, "structure_is_from": "the Materials Project"}, {"formula": "PaTe2", "space_group": "Immm", "share_of_atoms": 0.2, "formation_energy_eV_per_atom": -1.044, "structure_is_by_analogy": true}], "energy_above_that_mixture_meV_per_atom": 17}, "structure": {"cell": {"a": 9.217, "c": 25.575}, "sites": [["Rb", "9d", 0.5, 0, 0.5], ["Ce", "9e", 0.5, 0, 0], ["Pa", "3a", 0, 0, 0], ["Te", "6c", 0, 0, 0.264], ["Te", "18h", 0.1623, 0.8377, 0.0677]], "relaxed_in": "r²SCAN+rVV10", "before_relaxation": {"source": "a calculated one from the Alexandria database", "space_group": "R-3m", "cell": {"a": 9.252, "c": 26.063}, "sites": [["Rb", "9d", 0.5, 0, 0.5], ["Ce", "9e", 0.5, 0, 0], ["Pa", "3a", 0, 0, 0], ["Te", "6c", 0, 0, 0.2653], ["Te", "18h", 0.1617, 0.8383, 0.0661]]}}, "notes_on_the_results": {"notes": ["Through its 6 Te, Ce shares edges with 4 Ce and 2 Pa. Through its 6 Te, Pa shares edges with 6 Ce. That count leaves out Rb.", "The magnetic order is undecided, since the states that were compared may fill their orbitals differently.", "The band gap is indirect, from Γ to the zone-boundary point k = (0.5, 0, 0.5). Both edges of the gap belong to the majority spin. The least direct gap within one spin lies at the zone-boundary point k = (0.5, 0, 0.5). Spin–orbit coupling, which is left out, splits the 5f bands of protactinium, and may change the band gap markedly. Here k is in the reciprocal axes of the conventional cell.", "Its bands and formation energy have no values with spin–orbit coupling, since the further runs for that didn't find the crystal's gap again, even without the coupling. In r²SCAN+rVV10 their gaps are 0.58 eV with it and 0.48 eV without it, on their own k-mesh."]}, "run_times": {"relaxation_and_ground_state": ["The learned potential PET-MAD, first guess at the structure, which DFT may not use (15 atoms): 10 s on 4 vCPUs (AMD EPYC).", "r²SCAN+rVV10 single point, 4 runs (15 atoms, spin-polarised): from 1.9 min (25 k-points, light settings) to 8.7 min (16 k-points) on 4 vCPUs (Intel Xeon), summing to 18 min.", "r²SCAN+rVV10 single point, 6 runs (spin-polarised): from 97 s (15 atoms, 25 k-points, light settings) to 23 min (30 atoms, 16 k-points, light settings) on 16 vCPUs (Intel Xeon), summing to 66 min.", "r²SCAN+rVV10 relaxation, 4 runs (15 atoms, 4×4×4 k-mesh, spin-polarised): from 8.6 min (4 steps) to 18 min (2 steps) on 16 vCPUs (Intel Xeon), summing to 55 min.", "r²SCAN+rVV10 relaxation (15 atoms, 4×4×4 k-mesh, spin-polarised, 4 steps): 15 min on 32 vCPUs (Intel Xeon).", "r²SCAN+rVV10 single point (15 atoms, 25 k-points, light settings): 18 s on 4 vCPUs (Intel Xeon).", "r²SCAN+rVV10 relaxation, with its SCF unconverged, 2 runs (15 atoms, 4×4×4 k-mesh, spin-polarised): 3.7 to 4.6 min each on 16 vCPUs (Intel Xeon).", "r²SCAN+rVV10 single point with band energies, 7 runs (15 atoms, spin-polarised): from 2.5 min (4×4×4 k-mesh, bands at 32 k-points) to 19 min (25 k-points, bands at 11 k-points) on 16 vCPUs, summing to 62 min.", "r²SCAN+rVV10+SOC single point with band energies, 2 runs (15 atoms, 25 k-points): 9.5 min (bands at 11 k-points) and 11 min (with a search for the band edges over many further k-points) on 16 vCPUs.", "Together these used 65 vCPU-hours."]}}